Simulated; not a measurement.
{"formula": "Ir2PtGe4", "space_group": "C2/m", "property": "Mössbauer parameters", "of": {"nucleus": "193Ir"}, "method": {"name": "r²SCAN", "program": "dft", "known_error": "These runs use's own PAW data, which differ from the ground state's."}, "notes": ["Spin–orbit coupling is left out, which can move the gradients at and beside Ir and Pt. In our tests it moved some heavy elements' by next to nothing, and Bi's in Bi₂Se₃ by over half.", "Where the asymmetry is near 1, the signs and Vzz's axis say little."], "structure": {"cell": {"a": 12.136, "b": 3.653, "c": 6.195, "beta": 114.26}, "sites": [["Ir", "4i", 0.2546, 0, 0.3061], ["Pt", "2a", 0, 0, 0], ["Ge", "4i", 0.163, 0, 0.848], ["Ge", "4i", 0.4005, 0, 0.7042]], "relaxed_in": "r²SCAN", "starting_structure": "a calculated one from the Alexandria database"}, "values": {"sites": {"Ir": {"isomer_shift_mm_per_s": -0.22, "quadrupole_splitting_mm_per_s": 2.15, "Vzz_1e21_V_per_m2": 12.2, "asymmetry": 0.97}}}, "ground_state": {"method": "r²SCAN", "program": "dft", "energy_above_hull_meV_per_atom": 56, "magnetic_order": "none"}, "notes_on_the_results": {"notes": ["The parameters are for atoms at rest. Velocities are for the γ ray of 73 keV. The splitting has the sign of eQVzz, for the ground level's tabulated quadrupole moment Q of +751 mb (Stone, IAEA, INDC(NDS)-0833, 2021).", "At Ir the asymmetry is so near 1 that the quadrupole splitting and Vzz have no sign.", "By Löwdin's projections in the DFT code, Ir's d orbitals hold 8.09 electrons, and dxy + dx²−y² − (dxz + dyz)/2 − dz² is −0.06, with z along the axis of Vzz. These counts move charge from anions to cations, so they compare only between sites with like neighbours, and to about 0.03 electron. A positive imbalance makes Vzz more positive, but uneven p orbitals, which aren't counted, often outweigh it.", "The isomer shift is against Ir metal, from the density at the nucleus by a straight line that is fitted to the measured shifts of 7 sites. So few sites make the known error itself unsure, and five of them are complex ions, which we calculated in salts of our own choice."]}, "run_times": {"this_property": ["r²SCAN single point with electric field gradients (7 atoms, 3,645 k-points): 46 s on 16 vCPUs (Intel Xeon).", "r²SCAN single point with electric field gradients on a coarser k-mesh as a check (7 atoms, 1,536 k-points): 61 s on 4 vCPUs (Intel Xeon).", "r²SCAN single point (7 atoms, 768 k-points): 13 s on 16 vCPUs (AMD EPYC).", "Together these used 20 vCPU-minutes."]}}